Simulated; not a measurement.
{"formula": "LiTaOsGe", "space_group": "F-43m", "property": "band gap", "method": {"name": "HSE06, without phonons or spin–orbit coupling, but for the values that name the coupling", "program": "dft", "known_error": "In our tests on 13 compounds of Ru, Rh or Os without moments, to which it gave under 2.3 eV, HSE06's gap was always wider than the measured one, by 0.35 eV on average."}, "notes": ["The change that spin–orbit coupling makes to the gap is from HSE06 made self-consistent with it."], "structure": {"cell": {"a": 6.113}, "sites": [["Li", "4a", 0, 0, 0], ["Ta", "4c", 0.25, 0.25, 0.25], ["Os", "4b", 0.5, 0.5, 0.5], ["Ge", "4d", 0.75, 0.75, 0.75]], "relaxed_in": "r²SCAN", "starting_structure": "a calculated one from the Alexandria database"}, "values": {"band_gap_eV": 1.2, "gap_type": "indirect", "valence_top_at": "L", "conduction_bottom_at": "X", "least_direct_gap_eV": 2.22, "least_direct_gap_at": "L", "band_gap_with_spin_orbit_eV": 1.13, "least_direct_gap_with_spin_orbit_eV": 2.14}, "ground_state": {"method": "r²SCAN", "program": "dft", "energy_above_hull_meV_per_atom": 0, "band_gap_eV": 0.81, "band_gap_with_spin_orbit_eV": 0.74, "magnetic_order": "none"}, "run_times": {"this_property": ["HSE06 single point with band energies (4 atoms, 7×7×7 k-mesh, bands at 5 k-points): 12 s on 16 vCPUs (Intel Xeon).", "HSE06 single point (4 atoms, 4×4×4 k-mesh): 5 s on 16 vCPUs (Intel Xeon).", "HSE06+SOC single point (4 atoms, 4×4×4 k-mesh): 13 s on 16 vCPUs (Intel Xeon).", "Together these used 8.0 vCPU-minutes."]}}